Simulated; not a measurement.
{"formula": "LiTl2TaS4", "space_group": "C2", "property": "relaxed structure and formation energy", "method": {"name": "r²SCAN+rVV10", "program": "our DFT code"}, "notes": ["The values with spin–orbit coupling rest on a further run, with no atom moved. All the others leave it out. In our tests on six compounds, our DFT code and VASP differed by 0.01 eV per atom on average in the coupling's effect on the formation energy.", "The hull is built from a list of measured and predicted phases of these elements, in the same method. Most of those were relaxed by a learned potential and then loosely by DFT, which in a few left the potential's cell as it was.", "In our tests the cohesive energies of 22 transition metals missed by 0.4 eV per atom on average, and a compound carries its elements' errors in proportion.", "Without spin–orbit coupling, which lowers free atoms of Tl, Pb, Bi and Po, the cohesive energy is too high.", "A label such as Tl1 counts that element's sites, in the structure's order.", "The formation energy is relative to bcc Li, hcp Tl, bcc Ta and orthorhombic S₈.", "Our list of phases has no other structure of this formula, so none was compared.", "The gap in r²SCAN+rVV10 is typically 20 to 30% too narrow, by our tests.", "With spin–orbit coupling a gap in r²SCAN+rVV10 is usually too narrow, so it needn't be nearer the real one than the gap without."], "values": {"formation_energy_eV_per_atom": -0.939, "energy_above_hull_meV_per_atom": 52, "cohesive_energy_eV_per_atom": 4.31, "band_gap_eV": 2.11, "gap_is_direct": false, "least_direct_gap_eV": 2.33, "density_g_per_cm3": 5.78, "volume_Å3_per_atom": 26.03, "magnetic_order": "none", "formation_energy_with_spin_orbit_eV_per_atom": -0.898, "band_gap_with_spin_orbit_eV": 1.94, "least_direct_gap_with_spin_orbit_eV": 2.17, "dimensions_of_bonding": 3, "is_polar": true, "nearest_neighbours_Å": {"Ta–S": 2.27, "Li–S": 2.43, "Tl–S": 3.04}, "neighbours": {"Li": "4 S (2 at 2.43 and 2 at 2.63 Å) and 1 Tl at 3.41 Å [LiS₄, with angles of 90, 98, 135 and 158°]", "Tl1": "6 S (2 at 3.04, 2 at 3.15 and 2 at 3.41 Å), 1 Li at 3.41 Å and 2 Tl at 3.72 Å", "Tl2": "8 S at 3.12 to 3.55 Å and 2 Tl at 3.72 Å", "Ta": "4 S (2 at 2.27 and 2 at 2.28 Å) [TaS₄ tetrahedron, angles 105 to 117°]", "S1": "1 Ta at 2.27 Å, 1 Li at 2.43 Å and 3 Tl (1 at 3.04, 1 at 3.12 and 1 at 3.49 Å)", "S2": "1 Ta at 2.28 Å, 1 Li at 2.63 Å and 4 Tl at 3.15 to 3.55 Å"}, "shortest_distances_of_other_pairs_Å": {"Tl–Ta": 3.92, "Li–Ta": 3.93}, "lowest_mixture_of_other_formulas": [{"formula": "Tl3TaS4", "space_group": "I-43m", "share_of_atoms": 0.667, "formation_energy_eV_per_atom": -0.79, "structure_is_from": "the Materials Project"}, {"formula": "Li3TaS4", "space_group": "I-43m", "share_of_atoms": 0.333, "formation_energy_eV_per_atom": -1.393, "structure_is_by_analogy": true}], "energy_above_that_mixture_meV_per_atom": 52}, "structure": {"cell": {"a": 9.855, "b": 8.068, "c": 6.943, "beta": 131.02}, "sites": [["Li", "2a", 0, 0, 0], ["Tl", "2a", 0, 0.4228, 0], ["Tl", "2b", 0, 0.2579, 0.5], ["Ta", "2b", 0, 0.7725, 0.5], ["S", "4c", 0.1555, 0.9433, 0.4449], ["S", "4c", 0.2029, 0.6252, 0.8671]], "relaxed_in": "r²SCAN+rVV10", "before_relaxation": {"source": "a calculated one from the Alexandria database", "space_group": "C2", "cell": {"a": 9.91, "b": 8.506, "c": 7.089, "beta": 131.59}, "sites": [["Li", "2a", 0, 0, 0], ["Tl", "2a", 0, 0.4249, 0], ["Tl", "2b", 0, 0.2201, 0.5], ["Ta", "2b", 0, 0.7618, 0.5], ["S", "4c", 0.1508, 0.9247, 0.4374], ["S", "4c", 0.2094, 0.6223, 0.8646]]}}, "notes_on_the_results": {"notes": ["DFT reaches this structure both by itself and after a learned potential has taken the relaxation's first steps. No distortion of lower symmetry was looked for, except any that an order of spins or orbitals brings, so the crystal may be unstable against one.", "Through its 4 S, Li shares edges with 5 Tl, and corners with 4 Tl and 4 Ta. Through its 6 S, Tl1 shares faces with 2 Tl, edges with 1 Li, 2 Tl and 2 Ta, and corners with 4 Li, 6 Tl (Tl–S–Tl 140 to 152°) and 2 Ta. Through its 8 S, Tl2 shares faces with 2 Tl, edges with 4 Li, 2 Tl and 2 Ta, and corners with 10 Tl and 4 Ta. Through its 4 S, Ta shares edges with 4 Tl, and corners with 4 Li and 6 Tl.", "No moments survive from a start with parallel spins.", "The band gap is indirect, from the zone-boundary point k = (1, 0, −0.5) to a point near k = (0.91, 0, −0.72). The least direct gap lies at a point near k = (1, 0, −0.33). Here k is in the reciprocal axes of the conventional cell."], "on_the_method": {"known_error": "On compounds with a large volume per atom in our tests, it missed measured formation enthalpies by 0.06 eV per atom and volumes by 1.7% on average. Its competing phases and elements may have used any of our builds. Put on one zero, their energies agreed within 0.13 meV per atom in nine of ten, but about one magnetic run in fifty ended in another state."}}, "run_times": {"relaxation_and_ground_state": ["The learned potential PET-MAD, first guess at the structure, which DFT may not use (8 atoms): 9 s on 4 vCPUs (AMD EPYC).", "Our DFT code, r²SCAN+rVV10 single point, 3 runs (8 atoms): from 5 s (3×3×3 k-mesh) to 25 s (45 k-points, spin-polarised) on 4 vCPUs, summing to 53 s.", "Our DFT code, r²SCAN+rVV10 relaxation, 3 runs (8 atoms): from 8 s (3×3×3 k-mesh, 5 steps) to 44 s (45 k-points, 9 steps) on 4 vCPUs, summing to 79 s.", "Our DFT code, r²SCAN+rVV10 relaxation (8 atoms, 192 k-points, 5 steps): 24 s on 16 vCPUs (Intel Xeon).", "Our DFT code, r²SCAN+rVV10 single point with band energies (8 atoms, 45 k-points, bands at 117 k-points): 9 s on 16 vCPUs (Intel Xeon).", "Our DFT code, r²SCAN+rVV10 single point with band energies (8 atoms, 45 k-points, bands at 58 k-points): 10 s on 4 vCPUs (AMD EPYC).", "Our DFT code, r²SCAN+rVV10+SOC single point with band energies, 2 runs (8 atoms, 3×3×3 k-mesh): 7 s (bands at 13 k-points) and 12 s (with a search for the band edges over many further k-points) on 16 vCPUs (Intel Xeon).", "Together these used 24 vCPU-minutes."]}}